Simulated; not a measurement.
{"formula": "DyFeO3", "space_group": "Pnma", "property": "relaxed structure and ground state", "method": {"name": "r²SCAN+rVV10", "program": "our DFT code", "in_general": "The crystal is relaxed with density functional theory in our DFT code, a plane-wave PAW code, using r²SCAN+rVV10, with spin. That is r²SCAN, a meta-GGA functional, with the nonlocal rVV10 term for dispersion forces. DFT starts from a learned potential's guess (PET-MAD or PET-OMat) where that lies near the starting structure, and from the starting structure too where the guess goes far. A few collinear magnetic orders are tried wherever a moment survives, and the relaxation keeps the starting symmetry unless such an order lowers it. All this is at 0 K, for perfectly ordered crystals, without zero-point energy, spin–orbit coupling or a Hubbard U.", "caveats": ["Holding 4f in the core leaves false steps in formation energy. Beyond La's own error against measurement, our sesquioxides in plain r²SCAN are bound too weakly by 0.4 eV for each Pr, 0.25 for Nd and 0.1 for Sm, and too strongly by up to 0.1 for Tb to Er and 0.2 for Tm.", "The steps are smaller in alloys. The energy above competing phases mostly cancels these steps. A frozen 4f shell overstates the lanthanides' contraction. In our r²SCAN tests against measured cells, insulators' volumes were typically 2% too large with Pr or Nd and 1 to 2% too small with Dy to Tm, against 0.5% too large with Y, La or Lu.", "Our PAW files hold the 4f electrons of Dy in the core, as those of a trivalent ion, so its 4f moments and levels are left out unless a method treats that shell by name."]}, "notes": ["Dy is calculated as trivalent, with its 4f electrons held in the core, so their moment and levels are left out. Its PAW file is pslibrary's, regenerated by Quantum ESPRESSO 7.5's atomic code with an added f projector that was set by agreement with VASP.", "Holding 4f in the core leaves false steps in formation energy. Beyond La's own error against measurement, our sesquioxides in plain r²SCAN are bound too weakly by 0.4 eV for each Pr, 0.25 for Nd and 0.1 for Sm, and too strongly by up to 0.1 for Tb to Er and 0.2 for Tm. Gd's and Lu's, with 4f in the valence, are 0.15 and 0.2 too weak on that scale. The steps are smaller in alloys. The energy above competing phases mostly cancels these steps. A frozen 4f shell overstates the lanthanides' contraction. In our r²SCAN tests against measured cells, insulators' volumes were typically 2% too large with Pr or Nd and 1 to 2% too small with Dy to Tm, against 0.5% too large with Y, La or Lu."], "values": {"volume_Å3_per_atom": 11.06, "density_g_per_cm3": 7.99, "band_gap_eV": 1.62, "least_direct_gap_eV": 1.62, "magnetic_order_without_4f_moments": "antiferromagnetic", "net_spin_moment_without_4f_moments_μB_per_formula_unit": 0.0, "largest_atomic_spin_moment_without_4f_moments_μB": 3.79}, "structure": {"cell": {"a": 5.588, "b": 7.559, "c": 5.238}, "sites": [["Dy", "4c", 0.0714, 0.25, 0.4801], ["Fe", "4a", 0, 0, 0], ["O", "4c", 0.4616, 0.25, 0.6116], ["O", "8d", 0.195, 0.557, 0.6919]], "relaxed_in": "r²SCAN+rVV10", "starting_structure": "a measured one from the Crystallography Open Database", "before_relaxation": {"space_group": "Pnma", "cell": {"a": 5.596, "b": 7.629, "c": 5.301}, "sites": [["Dy", "4c", 0.0666, 0.25, 0.4828], ["Fe", "4a", 0, 0, 0], ["O", "4c", 0.4626, 0.25, 0.6081], ["O", "8d", 0.1967, 0.5557, 0.6925]]}}, "measured": ["Measured at 293 K: a = 5.596 Å, b = 7.629 Å and c = 5.301 Å (Streltsov and Ishizawa, Acta Crystallographica B, 1999; COD 2003125). The relaxed volume is 2.2% smaller. In the measured cell, the relaxed fractional coordinates put every atom within 0.03 Å of its measured place."], "notes_on_the_results": {"notes": ["Relaxed DyFeO₃: space group Pnma, 20 atoms in the primitive cell, 11.06 Å³ per atom, 7.99 g/cm³", "Neighbours: Dy has 8 O at 2.23 to 2.66 Å [1 more O at 3.16 Å]. Fe has 6 O (4 at 1.99 and 2 at 2.02 Å) [FeO₆ octahedron]. O1 has 2 Fe at 1.99 Å (144° apart) and 2 Dy at 2.23 and 2.29 Å. O2 has 2 Fe at 1.99 and 2.02 Å (145° apart) and 3 Dy (1 at 2.27, 1 at 2.47 and 1 at 2.66 Å). The shortest Dy–Fe distance is 3.05 Å, Dy–Dy 3.69 Å and Fe–Fe 3.78 Å.", "Formation energy: −2.907 eV per atom, from hcp Dy (space group P6_3/mmc), ferromagnetic bcc Fe (space group Im-3m) and O₂ molecules.", "Magnetism: antiferromagnetic, with no net moment. Spins are opposed in all of the Fe–Fe pairs at 3.78 Å and in all at 3.83 Å. The spins form alternating (110) layers, 2.2 Å apart. The pairs that O bridges at over 140° are Fe–O–Fe at 3.78 Å (144°) and 3.83 Å (145°), all opposed. The moments within atomic spheres, whose radii are about 0.4 of each atom's shortest bond and so grow with it, are Fe ±3.79 μB. Dy's 4f moment is left out, since its 4f electrons are held in the core.", "This is the lowest state found from 18 collinear starts. On the structure relaxed from parallel spins, rougher runs with fewer k-points give the states these energies in meV per Fe, by the share of Fe–Fe pairs that are opposed: this order (all at 3.80 Å, all at 3.84 Å and none at 5.26 Å), −279; half at 3.80 Å, all at 3.84 Å and none at 5.26 Å, −242; none at 3.80 Å, all at 3.84 Å and none at 5.26 Å, −202; all at 3.80 Å, half at 3.84 Å and none at 5.26 Å, −200; parallel, 0. With each relaxed and with the full k-points, this state lies 289 meV per Fe below parallel spins. The list leaves out further states, from −197 up.", "Band gap (r²SCAN+rVV10): 1.62 eV, direct, at the zone-boundary point k = (0, 0.5, 0.5). Here k is in the reciprocal axes of the conventional cell."]}, "run_times": {"this_calculation": ["Our DFT code, r²SCAN+rVV10 single point, 3 runs (20 atoms): from 13 s (72 k-points, light settings) to 26 s (54 k-points, spin-polarised) on 4 vCPUs (Intel Xeon), summing to 61 s.", "Our DFT code, r²SCAN+rVV10 single point, 21 runs (spin-polarised): from 5 s (20 atoms, 72 k-points, light settings) to 36 s (40 atoms, 36 k-points, light settings) on 16 vCPUs, summing to 5.7 min.", "Our DFT code, r²SCAN+rVV10 relaxation, 2 runs (20 atoms, spin-polarised): 11 s (90 k-points, 7 steps) and 16 s (54 k-points, 6 steps) on 16 vCPUs.", "Our DFT code, r²SCAN+rVV10 single point with band energies, 2 runs (20 atoms, 200 k-points, spin-polarised): 26 s (bands at 35 k-points) and 32 s (bands at 101 k-points) on 16 vCPUs (Intel Xeon).", "Together these used 2.0 vCPU-hours."]}}